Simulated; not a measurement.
{"material": "amorphous SiO₂/largely crystalline HfO₂ with an oxide layer of 75% Pm and 25% Sn", "family": "dipole layers between amorphous silica and largely crystalline hafnia", "design": {"dopant": "Sn", "codopant": "Pm", "share": 75}, "added_cations_1e14_per_cm2": {"Pm": 5.44, "Sn": 1.81}, "method": "Learned potentials made this structure. NEP89 quenched the two films, and PET-MAD relaxed them, and then, with every mass set to 25 u, melted the middle of the stack at 5000 K, held it at 3200 K for 4.5 ps, cooled it to 1400 K in 9 ps and then to 100 K, and relaxed it. r²SCAN in our DFT code at 500 eV (PAW, Γ point, dipole correction) then relaxed it for up to 12 steps, towards 0.12 eV/Å. Atoms tagged 0 stayed where the potentials put them, and those tagged 2 moved as one body. The undoped stacks' and crystalline oxides' values were calculated beforehand in our DFT code, with the same PAW files. A threshold shift is the vacuum step of a blank, which is the same stack with a layer of HfO₂, less this stack's. The learned potential is poor for open 4f shells, so it melted La in place of Pm, and only the DFT relaxation tells the two apart. There Pm is trivalent, with its 4f electrons held in the core, so their levels are left out of the gap.", "check_against_measurements": "This method missed its check: for six elements, differences between mean shifts were 0.32 V off, where 0.25 was allowed and predicting no change gives 0.44. That supports a large change's direction, and not its size. The other quantities are unchecked. No measured shift was compared for Pm. No measured shift was compared for Sn.", "limits": "There is no silicon channel, gate metal or fixed charge, and the layer was put at the interface by hand. The potentials have no explicit long-range electrostatics. PET-MAD's energies favour large dipoles more than r²SCAN's do, so it probably exaggerates differences between layers. The slab's free faces can set its gap. The melt's height is fixed by an assumed volume for each oxide, which the added thickness mostly repeats.", "note": "This is one small glass. Its step scatters from glass to glass by 0.6 to 1.2 V, depending on the layer, so only the mean of many is a prediction. A state's shares are as our DFT code divides it among the atoms, and another division would give other shares.", "caution": "Some of these results are doubtful; see the notes after them.", "zero_of_the_shifts": "The blank only adds HfO₂ to HfO₂, which should shift nothing, yet its vacuum step lies 0.26 ± 0.05 V from that of the stack with no layer, for an unknown cause. So the zero of these shifts is unsure by about that much, and those from the blank were mostly more negative than the measured ones.", "threshold_shift_of_all_cells_V": {"mean": -0.425, "standard_error": 0.08, "cells": 123, "mean_from_the_stack_with_no_layer": -0.168}, "r2SCAN": {"vacuum_step_hafnia_less_silica_eV": -2.346, "slab_gap_eV": 3.169, "highest_filled_state_shares": {"O": 0.96, "Si": 0.03, "Hf": 0.0, "Pm": 0.01, "Sn": 0.0}, "lowest_empty_state_shares": {"O": 0.54, "Si": 0.02, "Hf": 0.2, "Pm": 0.04, "Sn": 0.21}, "threshold_shift_V": 0.485, "largest_force_left_eV_per_angstrom": 0.101, "dopants": {"Pm": {"effective_coordination_number": 5.36, "oxygen_bond_angstrom": 2.369, "share_of_its_oxygens_on_Si": 0.34, "share_of_its_oxygens_on_Hf": 0.69}, "Sn": {"effective_coordination_number": 5.32, "oxygen_bond_angstrom": 2.042, "share_of_its_oxygens_on_Si": 0.45, "share_of_its_oxygens_on_Hf": 0.64}}, "Si_O_Si_bridges": 41, "oxygens_on_one_Si": 14, "O_O_bonds": 0}, "structure_from_the_learned_potentials": {"cell_angstrom": [10.5, 10.5, 29.0], "elements": "O O O O Si O Si O O O O O Si O O Si Si Si O Si Si O O O Si O Si O O Si O O O Si O O O O O Si Si O O Si O O O O O Si Si O O O O O O Si Si O Si O O O Si Si O O Si O O Si O Hf Hf O O O O O O O O O O O O Hf O O Hf Hf O O O Hf Hf O O Hf O Hf Hf O Hf Hf Hf Hf O O Hf O Hf O O O O O O O O O O Hf O O O O Hf Hf Hf Hf O O O O Hf O Hf O O Hf O O O Pm O Pm O O O O O Pm Sn O O Pm O Pm O O Sn Pm O", "tags": "010011110010000101000110111100010010000011101100100010111111000110101101212112222211122112221222111211121121112222121111211121222112122222212111111111111111111111111", "positions_angstrom": [[7.958, 3.794, 7.419], [6.155, 8.463, 9.801], [5.118, 6.359, 5.119], [9.864, 5.05, 5.868], [2.99, 9.486, 9.358], [0.439, 3.203, 9.231], [5.738, 2.998, 10.984], [2.635, 8.921, 12.865], [9.252, 0.925, 7.57], [0.346, 1.408, 5.437], [2.83, 7.502, 19.462], [6.62, 9.999, 7.433], [1.799, 3.466, 8.381], [5.679, 4.941, 7.208], [5.818, 0.955, 5.26], [3.355, 7.816, 11.938], [1.825, 1.175, 6.115], [6.212, 8.508, 11.431], [1.164, 7.209, 6.326], [4.845, 2.131, 5.81], [5.746, 4.946, 5.575], [6.167, 3.57, 9.51], [6.942, 2.099, 11.574], [1.703, 10.051, 6.12], [2.922, 1.919, 10.464], [6.363, 10.051, 11.887], [8.795, 6.893, 11.877], [9.511, 2.883, 11.36], [5.318, 7.782, 7.448], [0.31, 5.913, 6.9], [3.46, 8.271, 5.774], [4.415, 1.991, 11.038], [8.858, 8.914, 8.599], [5.643, 9.071, 8.382], [3.162, 8.295, 10.415], [2.117, 8.838, 8.199], [7.311, 4.863, 5.11], [4.976, 3.59, 5.058], [1.847, 2.175, 7.403], [2.095, 8.552, 6.6], [9.708, 7.627, 9.213], [7.186, 2.845, 19.158], [7.75, 0.407, 9.841], [9.296, 1.217, 5.941], [4.128, 2.096, 18.207], [3.016, 3.195, 9.4], [4.357, 10.012, 8.7], [9.771, 6.56, 7.925], [8.908, 6.68, 10.29], [6.4, 3.652, 7.892], [5.002, 7.804, 5.848], [8.697, 2.614, 5.364], [0.33, 8.326, 10.128], [8.28, 0.032, 5.391], [10.263, 0.679, 9.89], [8.869, 0.379, 12.35], [3.902, 10.277, 15.541], [9.024, 0.042, 8.912], [7.467, 1.372, 15.554], [4.135, 2.634, 14.73], [6.719, 10.214, 5.795], [3.318, 1.574, 5.537], [5.481, 2.404, 7.32], [0.876, 4.807, 13.698], [0.1, 2.24, 10.447], [8.514, 4.124, 5.922], [2.511, 0.371, 10.045], [6.064, 8.851, 5.171], [7.551, 0.604, 11.467], [4.944, 7.815, 12.163], [1.253, 4.799, 7.632], [2.181, 5.756, 13.714], [6.294, 2.409, 22.118], [8.907, 9.416, 19.854], [7.759, 2.407, 23.51], [1.564, 8.786, 16.713], [5.14, 4.884, 19.854], [1.041, 5.91, 22.121], [1.042, 9.414, 22.118], [1.044, 2.413, 22.127], [9.017, 9.423, 21.92], [3.806, 7.663, 23.877], [5.693, 4.684, 16.003], [6.202, 1.341, 16.65], [0.918, 10.206, 14.448], [6.612, 4.155, 23.94], [3.769, 9.424, 21.921], [2.449, 8.993, 14.934], [7.502, 4.485, 14.483], [3.804, 4.161, 23.887], [5.182, 7.658, 22.411], [7.764, 5.906, 23.509], [5.246, 7.654, 20.289], [1.367, 7.662, 23.93], [9.02, 2.41, 21.928], [5.176, 0.66, 22.41], [7.686, 5.478, 16.213], [9.89, 4.155, 20.279], [2.066, 4.04, 19.667], [10.426, 0.663, 22.412], [4.836, 0.63, 20.324], [6.388, 6.361, 19.215], [4.093, 9.264, 19.703], [6.617, 7.658, 23.936], [3.267, 5.54, 19.718], [5.982, 1.347, 18.724], [7.764, 9.411, 23.507], [9.007, 2.304, 19.737], [5.294, 9.732, 18.189], [10.432, 7.813, 20.323], [2.514, 5.91, 23.507], [6.291, 9.409, 22.121], [2.512, 2.411, 23.515], [9.051, 4.162, 23.884], [9.719, 5.04, 15.843], [1.36, 0.66, 23.939], [9.914, 7.777, 12.763], [1.49, 7.009, 14.634], [7.743, 0.398, 19.335], [0.409, 6.298, 18.311], [9.051, 0.659, 23.885], [6.808, 2.007, 14.217], [7.945, 7.549, 19.774], [1.162, 8.26, 18.541], [6.608, 0.66, 23.936], [10.196, 0.633, 20.358], [3.802, 0.663, 23.883], [1.363, 4.164, 23.942], [10.429, 7.663, 22.408], [9.488, 6.036, 19.674], [3.741, 1.6, 16.264], [10.428, 4.159, 22.416], [9.927, 9.319, 18.182], [9.018, 5.912, 21.924], [9.056, 7.664, 23.877], [3.771, 5.908, 21.924], [2.513, 9.414, 23.505], [3.769, 2.415, 21.929], [5.176, 4.156, 22.415], [8.064, 5.409, 18.327], [6.293, 5.906, 22.125], [5.655, 3.687, 14.093], [2.296, 9.991, 19.159], [1.828, 1.966, 16.54], [3.103, 5.39, 17.644], [2.353, 1.79, 19.788], [7.951, 10.319, 15.555], [0.427, 9.791, 11.987], [2.683, 6.374, 12.286], [7.405, 7.666, 12.085], [5.495, 4.1, 12.14], [5.963, 6.848, 17.347], [8.257, 7.17, 15.386], [0.915, 4.107, 17.235], [4.252, 5.996, 16.203], [8.962, 5.546, 12.75], [1.534, 2.112, 11.342], [9.204, 3.247, 13.493], [3.479, 5.184, 14.5], [6.048, 9.075, 16.085], [4.182, 7.759, 15.387], [8.85, 2.186, 15.81], [9.97, 6.449, 14.37], [10.384, 0.393, 16.408], [10.314, 2.339, 18.272]]}, "structure_after_r2SCAN": {"cell_angstrom": [10.5, 10.5, 29.0], "elements": "O O O O Si O Si O O O O O Si O O Si Si Si O Si Si O O O Si O Si O O Si O O O Si O O O O O Si Si O O Si O O O O O Si Si O O O O O O Si Si O Si O O O Si Si O O Si O O Si O Hf Hf O O O O O O O O O O O O Hf O O Hf Hf O O O Hf Hf O O Hf O Hf Hf O Hf Hf Hf Hf O O Hf O Hf O O O O O O O O O O Hf O O O O Hf Hf Hf Hf O O O O Hf O Hf O O Hf O O O Pm O Pm O O O O O Pm Sn O O Pm O Pm O O Sn Pm O", "tags": "010011110010000101000110111100010010000011101100100010111111000110101101212112222211122112221222111211121121112222121111211121222112122222212111111111111111111111111", "positions_angstrom": [[7.958, 3.794, 7.419], [6.103, 8.445, 9.806], [5.118, 6.359, 5.119], [9.864, 5.05, 5.868], [2.973, 9.524, 9.339], [0.446, 3.162, 9.238], [5.716, 2.997, 10.964], [2.39, 8.972, 12.818], [9.252, 0.925, 7.57], [0.346, 1.408, 5.437], [2.507, 7.527, 19.343], [6.62, 9.999, 7.433], [1.799, 3.466, 8.381], [5.679, 4.941, 7.208], [5.818, 0.955, 5.26], [3.205, 7.89, 11.934], [1.825, 1.175, 6.115], [6.078, 8.542, 11.43], [1.164, 7.209, 6.326], [4.845, 2.131, 5.81], [5.746, 4.946, 5.575], [6.165, 3.588, 9.51], [6.94, 2.133, 11.572], [1.703, 10.051, 6.12], [2.923, 1.93, 10.437], [6.279, 10.09, 11.827], [8.58, 6.819, 11.832], [9.52, 2.797, 11.384], [5.318, 7.782, 7.448], [0.31, 5.913, 6.9], [3.46, 8.271, 5.774], [4.422, 1.956, 10.995], [8.858, 8.914, 8.599], [5.643, 9.071, 8.382], [3.092, 8.341, 10.405], [2.117, 8.838, 8.199], [7.311, 4.863, 5.11], [4.976, 3.59, 5.058], [1.847, 2.175, 7.403], [2.095, 8.552, 6.6], [9.647, 7.595, 9.223], [6.806, 2.903, 19.11], [7.742, 0.426, 9.822], [9.296, 1.217, 5.941], [3.758, 2.096, 18.117], [3.02, 3.23, 9.399], [4.357, 10.012, 8.7], [9.771, 6.56, 7.925], [8.765, 6.656, 10.249], [6.4, 3.652, 7.892], [5.002, 7.804, 5.848], [8.697, 2.614, 5.364], [0.259, 8.252, 10.172], [8.28, 0.032, 5.391], [10.267, 0.627, 9.924], [8.775, 0.319, 12.354], [3.57, 10.312, 15.531], [9.025, 0.04, 8.913], [7.192, 1.154, 15.376], [3.875, 2.756, 14.828], [6.719, 10.214, 5.795], [3.318, 1.574, 5.537], [5.481, 2.404, 7.32], [0.615, 4.87, 13.477], [0.125, 2.2, 10.463], [8.514, 4.124, 5.922], [2.481, 0.426, 9.954], [6.064, 8.851, 5.171], [7.497, 0.615, 11.441], [4.785, 7.953, 12.22], [1.253, 4.799, 7.632], [1.926, 5.803, 13.625], [5.924, 2.449, 22.051], [8.571, 9.477, 19.777], [7.388, 2.446, 23.444], [1.244, 8.816, 16.662], [4.767, 4.934, 19.792], [0.671, 5.949, 22.054], [0.671, 9.454, 22.051], [0.674, 2.452, 22.061], [8.646, 9.462, 21.853], [3.435, 7.703, 23.81], [5.52, 4.855, 15.768], [6.081, 1.335, 16.638], [0.616, 10.2, 14.386], [6.241, 4.194, 23.873], [3.398, 9.463, 21.854], [2.141, 9.002, 14.881], [7.4, 4.098, 14.533], [3.433, 4.201, 23.821], [4.811, 7.697, 22.344], [7.393, 5.946, 23.443], [4.906, 7.697, 20.247], [0.996, 7.702, 23.863], [8.649, 2.45, 21.862], [4.805, 0.699, 22.343], [7.542, 5.295, 16.121], [9.539, 4.193, 20.188], [1.754, 3.976, 19.559], [10.055, 0.702, 22.346], [4.424, 0.697, 20.256], [6.027, 6.412, 19.134], [3.74, 9.279, 19.65], [6.246, 7.697, 23.869], [2.9, 5.544, 19.586], [5.661, 1.384, 18.621], [7.393, 9.451, 23.44], [8.633, 2.339, 19.651], [4.938, 9.785, 18.164], [10.078, 7.865, 20.253], [2.143, 5.949, 23.44], [5.92, 9.448, 22.054], [2.142, 2.45, 23.448], [8.681, 4.201, 23.817], [9.604, 4.881, 15.759], [0.989, 0.699, 23.872], [9.709, 7.696, 12.704], [1.204, 7.034, 14.553], [7.346, 0.442, 19.377], [0.098, 6.303, 18.284], [8.68, 0.698, 23.818], [6.331, 1.696, 14.13], [7.597, 7.608, 19.671], [0.821, 8.316, 18.482], [6.238, 0.699, 23.869], [9.843, 0.687, 20.29], [3.431, 0.702, 23.817], [0.992, 4.203, 23.875], [10.058, 7.702, 22.341], [9.132, 6.081, 19.592], [3.281, 1.638, 16.208], [10.057, 4.199, 22.349], [9.604, 9.415, 18.11], [8.648, 5.952, 21.857], [8.685, 7.703, 23.81], [3.4, 5.947, 21.857], [2.142, 9.454, 23.438], [3.398, 2.454, 21.862], [4.805, 4.196, 22.348], [7.715, 5.454, 18.238], [5.922, 5.945, 22.058], [5.517, 3.523, 14.045], [1.946, 10.045, 19.144], [1.374, 2.011, 16.428], [2.799, 5.346, 17.54], [2.226, 1.782, 19.831], [7.56, 10.084, 15.544], [0.206, 9.69, 11.971], [2.549, 6.437, 12.261], [7.218, 7.621, 12.064], [5.38, 4.067, 12.133], [5.437, 6.97, 17.37], [8.076, 6.98, 15.337], [0.596, 4.057, 17.334], [3.96, 5.999, 16.1], [8.644, 5.476, 12.74], [1.56, 2.119, 11.351], [9.236, 3.267, 13.464], [3.1, 5.167, 14.504], [5.556, 9.119, 16.12], [3.858, 7.765, 15.274], [8.646, 1.895, 15.391], [9.745, 6.388, 14.298], [10.078, 0.37, 16.311], [9.752, 2.374, 18.061]]}, "notes_on_the_results": {"known_limit": "Where our DFT code holds a lanthanide's 4f shell in the core, it uses pslibrary's PAW files with an added f projector. That projector was set by agreement with VASP, so a repeat in VASP isn't wholly independent. "}, "run_times": ["melt and quench of 2 cells with the learned potential PET-MAD, 64 runs (165 atoms): 2,199 to 6,314 s each on 4 vCPUs (AMD EPYC, Intel Xeon).", "r²SCAN relaxation in our DFT code, 126 runs (165 atoms): 157 to 1,215 s each on 16 vCPUs (AMD EPYC, Intel Xeon).", "HSE06 single point in our DFT code, 4 runs (165 atoms): 413 to 1,012 s each on 16 vCPUs (AMD EPYC, Intel Xeon)."]}